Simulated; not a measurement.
{"material": "amorphous Ga₀.₉Si₀.₁O₁.₅₅ on monolayer MoS₂", "family": "amorphous insulators on monolayer channels", "design": {"channel": "MoS2", "host": "Ga", "guest": "Si", "share": 0.1, "nitrogen": 0}, "what": "one periodic stack of amorphous Ga₀.₉Si₀.₁O₁.₅₅ and monolayer MoS₂, with two interfaces", "formula": "Ga48Mo12H8O86S24Si5", "method": "A stack is periodic, with one perfect trigonal prismatic sheet of 12 formula units between the two faces of a film of the insulator. The film was melted and quenched alone by the learned potential PET-MAD, with every mass set to 25 u, and four hydrogens on each face, which extra anions balance (two H₂O in an oxide). Restraints kept it within 21 Å, the anions apart, and each hydrogen on an anion near its face. That potential, with D3's dispersion, laid the sheet on the film and set the stack's height. Then r²SCAN+rVV10 relaxed its atoms for up to about eight steps at Γ, and r²SCAN at one other k-point lined up the sheet and the film's middle by the potentials at their atoms. The insulator's edges are medians over 6 cells of the glass alone, which PET-MAD quenched and r²SCAN relaxed. They are from PBE0 with 1/ε∞ of exact exchange, in one snapshot of PET-MAD's zero-point and 300 K vibrations. The sheet is cut from the 2H crystal, as r²SCAN+rVV10 relaxes that. Its edges are the free sheet's in HSE06, each moved as spin–orbit coupling moves r²SCAN's. The code is our DFT code, but for the crystal, the spin–orbit shifts and the glass's ε∞, which are VASP's.", "check_against_measurements": {"summary": "This method failed its check, against 20 barriers for holes by photoemission on MoS₂ and WS₂ of one or more layers. A change of insulator was 1.31 eV off (root mean square), where 0.5 was allowed and predicting no change gives 1.28. The values were 1.0 eV off, and the worst, one each of TiO₂ and ZnO, 2.5 eV. Three changes of channel on silica were 0.95 eV off, against 0.57. Six conduction edges by internal photoemission were from 0.4 eV too low to 1.4 eV too high. These figures are from before hydrogen was tethered to the anions in the melt. The channel's gap, which the barrier for electrons subtracts, is unchecked, as are the density, the permittivity and the bonds.", "properties": {}}, "caveats": ["The barriers rest on the dipoles of the film's faces, which the potential and the assumed amount of hydrogen set, and the standard errors leave that out. The potential feels no long-range field, and nothing keeps a film unpolarised. So a stack's barriers are for the film's middle, between faces whose own can differ by 2 eV. An insulator that is grown on a sheet may meet it quite differently, and its screening of the sheet's gap isn't included.", "A stack has a gap if r²SCAN gives it over 0.3 eV at its one k-point. The others are averaged in, and the mean is unsound if they are the majority.", "By our own rule, a cell is partly crystallised if its cations' strongest Bragg peak is over half a perfect crystal's. Glassy ones have 0.15 to 0.4 of it, and some lie between.", "The hybrid's gaps of these glasses can miss those of real films by about 2 eV either way. Silica's is 9.9 eV against a measured 8.9 (Afanas'ev and Stesmans, 2000).", "The quick quench leaves defects in some films, such as molecules of water, or silicon with under four anions."], "this_stack": {"electron_barrier_ev": -0.064, "hole_barrier_ev": 3.14, "r2scan_gap_at_one_k_point_ev": 1.534}, "mean_of_all_stacks": {"electron_barrier_ev": 0.382, "hole_barrier_ev": 2.694, "percent_with_a_gap": 100.0}, "partly_crystallised": false, "strongest_bragg_peak_of_the_cations": 0.26, "closest_pair_across_without_hydrogen": {"atoms": "S–O", "angstrom": 3.01}, "hydrogens_on_no_anion": 0, "oxygens_with_two_or_more_hydrogens": 1, "silicons_with_under_four_anions": 0, "quench_ps": 14.7, "structure_from_learned_potential": {"lattice_angstrom": [[11.0, 0.0, 0.0], [-5.5, 9.526, 0.0], [0.0, 0.0, 25.012]], "sites_fractional": [["Mo", 0.1831, 0.6618, 0.0538], ["S", 0.8506, 0.3286, 0.9907], ["S", 0.8508, 0.3299, 0.1142], ["Mo", 0.3502, 0.9952, 0.054], ["S", 0.0173, 0.6628, 0.9911], ["S", 0.0158, 0.6615, 0.1157], ["Mo", 0.1837, 0.1621, 0.0539], ["S", 0.85, 0.8296, 0.9916], ["S", 0.8496, 0.8291, 0.1152], ["Mo", 0.352, 0.4959, 0.0534], ["S", 0.0172, 0.1618, 0.9916], ["S", 0.017, 0.1635, 0.1162], ["Mo", 0.5178, 0.8292, 0.0544], ["S", 0.185, 0.4962, 0.9913], ["S", 0.1858, 0.4962, 0.1153], ["Mo", 0.5168, 0.3284, 0.0533], ["S", 0.184, 0.9959, 0.9915], ["S", 0.1834, 0.9947, 0.1157], ["Mo", 0.6829, 0.6616, 0.0536], ["S", 0.35, 0.3282, 0.9914], ["S", 0.3515, 0.3292, 0.1158], ["Mo", 0.8506, 0.9964, 0.054], ["S", 0.5182, 0.6639, 0.9919], ["S", 0.5173, 0.6623, 0.1164], ["Mo", 0.6837, 0.1616, 0.0534], ["S", 0.3497, 0.8281, 0.9926], ["S", 0.3492, 0.8284, 0.1163], ["Mo", 0.85, 0.4956, 0.0528], ["S", 0.5165, 0.1612, 0.9914], ["S", 0.5176, 0.1627, 0.1156], ["Mo", 0.0168, 0.8287, 0.0534], ["S", 0.6825, 0.4951, 0.991], ["S", 0.6836, 0.4945, 0.1151], ["Mo", 0.0179, 0.3291, 0.0533], ["S", 0.6851, 0.9952, 0.9922], ["S", 0.6844, 0.9971, 0.1165], ["O", 0.6417, 0.809, 0.4032], ["O", 0.8521, 0.7549, 0.4138], ["O", 0.3522, 0.3049, 0.4363], ["O", 0.515, 0.617, 0.7746], ["O", 0.9289, 0.2379, 0.3887], ["O", 0.9694, 0.7985, 0.6509], ["O", 0.257, 0.6346, 0.2763], ["O", 0.1589, 0.2511, 0.7218], ["Si", 0.4298, 0.5423, 0.8293], ["O", 0.3357, 0.0903, 0.7139], ["O", 0.614, 0.5523, 0.4138], ["Ga", 0.5206, 0.2304, 0.7033], ["O", 0.8145, 0.502, 0.2297], ["O", 0.11, 0.5836, 0.5796], ["Ga", 0.6117, 0.4775, 0.5428], ["O", 0.4347, 0.6403, 0.8759], ["Ga", 0.0941, 0.9665, 0.5993], ["O", 0.0598, 0.2598, 0.2843], ["Ga", 0.309, 0.9227, 0.6815], ["Ga", 0.0807, 0.2145, 0.5734], ["O", 0.3968, 0.1121, 0.508], ["Ga", 0.7878, 0.8137, 0.5304], ["Ga", 0.0961, 0.5777, 0.6539], ["Ga", 0.8537, 0.4474, 0.7422], ["O", 0.3857, 0.5464, 0.3559], ["O", 0.8254, 0.4647, 0.3931], ["Ga", 0.4754, 0.3104, 0.8061], ["O", 0.2221, 0.2092, 0.3409], ["O", 0.972, 0.8529, 0.5433], ["O", 0.7221, 0.2784, 0.6988], ["O", 0.8988, 0.807, 0.2335], ["O", 0.6008, 0.5537, 0.2363], ["Ga", 0.859, 0.1662, 0.795], ["Ga", 0.5779, 0.8425, 0.5857], ["Ga", 0.528, 0.0419, 0.7876], ["Ga", 0.7581, 0.3767, 0.6297], ["Ga", 0.0108, 0.9332, 0.4053], ["O", 0.7175, 0.025, 0.6211], ["Ga", 0.7896, 0.2816, 0.3639], ["O", 0.9418, 0.5836, 0.4937], ["O", 0.2563, 0.7504, 0.6526], ["Ga", 0.0322, 0.1666, 0.3518], ["O", 0.4356, 0.5278, 0.6745], ["Ga", 0.3218, 0.9571, 0.4589], ["Ga", 0.341, 0.8368, 0.2656], ["O", 0.6825, 0.0547, 0.817], ["O", 0.5229, 0.3948, 0.7344], ["O", 0.7079, 0.6592, 0.7037], ["O", 0.0002, 0.1647, 0.829], ["Ga", 0.0539, 0.7703, 0.5012], ["O", 0.1279, 0.8908, 0.4428], ["O", 0.4622, 0.9238, 0.5894], ["O", 0.1671, 0.8241, 0.7382], ["O", 0.2848, 0.1788, 0.8122], ["O", 0.1743, 0.6215, 0.8293], ["Ga", 0.7841, 0.1478, 0.5645], ["O", 0.401, 0.6737, 0.5731], ["O", 0.6613, 0.8776, 0.5151], ["Ga", 0.2147, 0.2339, 0.2679], ["Ga", 0.3256, 0.2306, 0.5036], ["O", 0.9188, 0.1252, 0.5308], ["Si", 0.8715, 0.3955, 0.2411], ["Ga", 0.7802, 0.687, 0.6369], ["Ga", 0.2874, 0.7588, 0.5775], ["O", 0.9347, 0.3632, 0.7815], ["O", 0.2622, 0.4381, 0.8071], ["Ga", 0.3793, 0.2255, 0.3715], ["Ga", 0.1577, 0.448, 0.2549], ["Ga", 0.9773, 0.2228, 0.4606], ["Ga", 0.0522, 0.8868, 0.2826], ["O", 0.5733, 0.2292, 0.7838], ["O", 0.1547, 0.497, 0.7065], ["O", 0.0344, 0.104, 0.4291], ["O", 0.5043, 0.3657, 0.3294], ["O", 0.1229, 0.3853, 0.5073], ["Ga", 0.9934, 0.4591, 0.528], ["O", 0.9063, 0.4054, 0.3073], ["Ga", 0.9842, 0.5753, 0.3495], ["O", 0.419, 0.8466, 0.3358], ["O", 0.022, 0.0747, 0.6295], ["Ga", 0.4512, 0.0833, 0.5761], ["O", 0.8957, 0.6164, 0.7701], ["Ga", 0.4823, 0.5055, 0.2977], ["O", 0.1029, 0.8778, 0.8373], ["O", 0.4682, 0.2014, 0.246], ["Ga", 0.3, 0.6578, 0.3496], ["Ga", 0.7868, 0.6294, 0.2671], ["Ga", 0.5842, 0.1252, 0.2501], ["O", 0.1982, 0.3831, 0.6056], ["O", 0.7218, 0.6363, 0.5051], ["O", 0.2677, 0.9863, 0.6142], ["O", 0.4556, 0.9052, 0.4411], ["O", 0.6402, 0.1352, 0.3249], ["O", 0.1565, 0.0695, 0.2335], ["Si", 0.692, 0.2497, 0.48], ["O", 0.705, 0.7738, 0.5985], ["O", 0.6788, 0.6731, 0.3208], ["O", 0.0228, 0.4447, 0.2127], ["O", 0.6584, 0.377, 0.4917], ["O", 0.5513, 0.2312, 0.6256], ["O", 0.7601, 0.2373, 0.2243], ["Ga", 0.1303, 0.4885, 0.7811], ["Ga", 0.3127, 0.5011, 0.5393], ["O", 0.947, 0.6978, 0.3145], ["O", 0.515, 0.9962, 0.7127], ["O", 0.915, 0.5203, 0.6722], ["O", 0.1741, 0.1317, 0.5453], ["Si", 0.5473, 0.5545, 0.7208], ["Ga", 0.6966, 0.0849, 0.6866], ["Ga", 0.0016, 0.0803, 0.7016], ["O", 0.4014, 0.6013, 0.471], ["O", 0.5104, 0.8975, 0.8924], ["Ga", 0.9724, 0.7689, 0.725], ["O", 0.2147, 0.8915, 0.2722], ["O", 0.3522, 0.9556, 0.8147], ["Ga", 0.4245, 0.4921, 0.4207], ["O", 0.0278, 0.9592, 0.7447], ["O", 0.3183, 0.421, 0.2497], ["O", 0.4846, 0.4396, 0.8511], ["O", 0.8479, 0.0974, 0.7231], ["Ga", 0.2142, 0.0101, 0.7756], ["O", 0.3758, 0.0657, 0.393], ["O", 0.1409, 0.6105, 0.3853], ["O", 0.4913, 0.9463, 0.2254], ["O", 0.7132, 0.5104, 0.6049], ["O", 0.6329, 0.1416, 0.5307], ["Ga", 0.2488, 0.4091, 0.6768], ["O", 0.2355, 0.8204, 0.5172], ["O", 0.8706, 0.3336, 0.5886], ["Si", 0.6991, 0.7074, 0.3841], ["O", 0.8634, 0.3099, 0.4834], ["O", 0.4218, 0.4054, 0.5402], ["Ga", 0.1901, 0.7807, 0.8121], ["Ga", 0.5109, 0.0134, 0.3744], ["Ga", 0.7796, 0.5496, 0.4476], ["O", 0.6521, 0.1823, 0.4219], ["Ga", 0.1662, 0.2444, 0.7983], ["Ga", 0.5299, 0.7947, 0.4595], ["O", 0.9882, 0.9708, 0.3353], ["H", 0.2389, 0.0572, 0.2314], ["H", 0.5767, 0.4718, 0.2146], ["H", 0.4975, 0.2709, 0.2748], ["H", 0.8577, 0.8631, 0.2237], ["H", 0.4591, 0.7402, 0.8778], ["H", 0.0017, 0.8292, 0.8352], ["H", 0.5945, 0.9596, 0.8712], ["H", 0.4431, 0.927, 0.8843]]}, "structure_after_r2scan": {"lattice_angstrom": [[11.0, 0.0, 0.0], [-5.5, 9.526, 0.0], [0.0, 0.0, 25.012]], "sites_fractional": [["Mo", 0.1709, 0.6053, 0.0476], ["S", 0.8383, 0.2729, 0.9847], ["S", 0.8393, 0.2726, 0.1094], ["Mo", 0.3374, 0.9385, 0.0483], ["S", 0.0048, 0.6059, 0.985], ["S", 0.0048, 0.6062, 0.1099], ["Mo", 0.1713, 0.1053, 0.0479], ["S", 0.8378, 0.772, 0.985], ["S", 0.8375, 0.7725, 0.1097], ["Mo", 0.3383, 0.439, 0.0476], ["S", 0.0055, 0.1055, 0.985], ["S", 0.0042, 0.1058, 0.1101], ["Mo", 0.5047, 0.7721, 0.0477], ["S", 0.172, 0.4393, 0.9848], ["S", 0.1718, 0.4386, 0.1098], ["Mo", 0.5043, 0.273, 0.0479], ["S", 0.1717, 0.939, 0.9854], ["S", 0.1709, 0.9385, 0.1107], ["Mo", 0.671, 0.6054, 0.0478], ["S", 0.3374, 0.2718, 0.9853], ["S", 0.3377, 0.2725, 0.1106], ["Mo", 0.8382, 0.9394, 0.0473], ["S", 0.5054, 0.6053, 0.9857], ["S", 0.5043, 0.6057, 0.1103], ["Mo", 0.672, 0.1063, 0.0475], ["S", 0.3375, 0.772, 0.9856], ["S", 0.3376, 0.7714, 0.1105], ["Mo", 0.8382, 0.4392, 0.0476], ["S", 0.5036, 0.1064, 0.986], ["S", 0.5056, 0.1066, 0.1102], ["Mo", 0.0048, 0.7724, 0.0476], ["S", 0.6709, 0.439, 0.9853], ["S", 0.6712, 0.4387, 0.1104], ["Mo", 0.0051, 0.2724, 0.0471], ["S", 0.6714, 0.939, 0.985], ["S", 0.6717, 0.9397, 0.11], ["O", 0.6437, 0.8197, 0.4055], ["O", 0.8544, 0.7674, 0.4159], ["O", 0.3556, 0.3169, 0.4371], ["O", 0.5312, 0.6297, 0.773], ["O", 0.9302, 0.2503, 0.3899], ["O", 0.9706, 0.8158, 0.6484], ["O", 0.2542, 0.6456, 0.2778], ["O", 0.17, 0.2733, 0.724], ["Si", 0.4448, 0.5666, 0.8284], ["O", 0.329, 0.1111, 0.7146], ["O", 0.6166, 0.5632, 0.4149], ["Ga", 0.5244, 0.2235, 0.712], ["O", 0.8169, 0.5158, 0.2305], ["O", 0.1123, 0.5957, 0.582], ["Ga", 0.6156, 0.4848, 0.5442], ["O", 0.4692, 0.6881, 0.8697], ["Ga", 0.0968, 0.9849, 0.5978], ["O", 0.0614, 0.2712, 0.2854], ["Ga", 0.3055, 0.9419, 0.6825], ["Ga", 0.0851, 0.2345, 0.5725], ["O", 0.3998, 0.1238, 0.5099], ["Ga", 0.7871, 0.8234, 0.5311], ["Ga", 0.1053, 0.5977, 0.6565], ["Ga", 0.8667, 0.4708, 0.7455], ["O", 0.388, 0.5582, 0.3569], ["O", 0.8273, 0.4761, 0.3942], ["Ga", 0.4789, 0.3241, 0.8128], ["O", 0.2228, 0.2205, 0.3427], ["O", 0.9729, 0.8683, 0.5424], ["O", 0.7279, 0.3015, 0.7078], ["O", 0.9079, 0.8211, 0.2343], ["O", 0.605, 0.5712, 0.2368], ["Ga", 0.8685, 0.1894, 0.7945], ["Ga", 0.5784, 0.8529, 0.5873], ["Ga", 0.5149, 0.0406, 0.8081], ["Ga", 0.7595, 0.3839, 0.6358], ["Ga", 0.0129, 0.946, 0.4063], ["O", 0.7107, 0.0304, 0.6276], ["Ga", 0.7909, 0.2941, 0.3644], ["O", 0.9423, 0.5955, 0.4961], ["O", 0.2637, 0.771, 0.6525], ["Ga", 0.0326, 0.1785, 0.3531], ["O", 0.4533, 0.5301, 0.6755], ["Ga", 0.3243, 0.9693, 0.4605], ["Ga", 0.3415, 0.8485, 0.2686], ["O", 0.6874, 0.0613, 0.8013], ["O", 0.5405, 0.4032, 0.7409], ["O", 0.7278, 0.6639, 0.7055], ["O", 0.0068, 0.1864, 0.8301], ["Ga", 0.0539, 0.7828, 0.5014], ["O", 0.1306, 0.904, 0.4434], ["O", 0.4642, 0.9351, 0.5852], ["O", 0.1568, 0.8364, 0.7328], ["O", 0.2869, 0.1964, 0.8151], ["O", 0.1859, 0.6493, 0.8277], ["Ga", 0.783, 0.1559, 0.5715], ["O", 0.4026, 0.6842, 0.5756], ["O", 0.6614, 0.8871, 0.5167], ["Ga", 0.2162, 0.2465, 0.2696], ["Ga", 0.3294, 0.2425, 0.5041], ["O", 0.9153, 0.1367, 0.5337], ["Si", 0.8723, 0.4077, 0.2413], ["Ga", 0.7837, 0.6949, 0.6351], ["Ga", 0.2892, 0.7714, 0.5776], ["O", 0.9494, 0.3877, 0.7839], ["O", 0.2757, 0.4639, 0.8087], ["Ga", 0.382, 0.2373, 0.3718], ["Ga", 0.1579, 0.4598, 0.2551], ["Ga", 0.9736, 0.2317, 0.4625], ["Ga", 0.0581, 0.9024, 0.2844], ["O", 0.5635, 0.2261, 0.7978], ["O", 0.1736, 0.5214, 0.7074], ["O", 0.033, 0.1148, 0.4313], ["O", 0.5047, 0.3771, 0.3289], ["O", 0.1247, 0.393, 0.5116], ["Ga", 0.9932, 0.4706, 0.5316], ["O", 0.9081, 0.418, 0.3078], ["Ga", 0.9859, 0.5884, 0.3499], ["O", 0.4265, 0.8563, 0.3376], ["O", 0.0284, 0.095, 0.6292], ["Ga", 0.4565, 0.098, 0.5784], ["O", 0.9273, 0.6463, 0.7756], ["Ga", 0.486, 0.5199, 0.2982], ["O", 0.0896, 0.899, 0.8363], ["O", 0.4629, 0.2062, 0.2457], ["Ga", 0.301, 0.6686, 0.3511], ["Ga", 0.7909, 0.6445, 0.2675], ["Ga", 0.5833, 0.1351, 0.2504], ["O", 0.2084, 0.3984, 0.6077], ["O", 0.7226, 0.6451, 0.5069], ["O", 0.2699, 0.0036, 0.614], ["O", 0.4565, 0.9157, 0.443], ["O", 0.6389, 0.149, 0.3259], ["O", 0.1656, 0.0822, 0.2355], ["Si", 0.6975, 0.2602, 0.4818], ["O", 0.7033, 0.7804, 0.5995], ["O", 0.6809, 0.6854, 0.3223], ["O", 0.0225, 0.4529, 0.2125], ["O", 0.6604, 0.3863, 0.4921], ["O", 0.559, 0.2372, 0.6303], ["O", 0.7583, 0.2497, 0.2253], ["Ga", 0.1448, 0.5126, 0.7817], ["Ga", 0.3187, 0.5126, 0.5416], ["O", 0.9465, 0.7108, 0.3161], ["O", 0.5096, 0.0286, 0.7123], ["O", 0.9232, 0.5375, 0.6753], ["O", 0.1744, 0.1467, 0.5444], ["Si", 0.5644, 0.5582, 0.7224], ["Ga", 0.6928, 0.0858, 0.6965], ["Ga", 0.0138, 0.1058, 0.7011], ["O", 0.4038, 0.6112, 0.473], ["O", 0.4988, 0.9373, 0.8799], ["Ga", 0.9672, 0.7881, 0.7229], ["O", 0.2206, 0.9045, 0.287], ["O", 0.3255, 0.9513, 0.8076], ["Ga", 0.4269, 0.5038, 0.4215], ["O", 0.0257, 0.977, 0.7441], ["O", 0.3196, 0.4338, 0.2514], ["O", 0.4913, 0.4622, 0.8544], ["O", 0.8671, 0.1332, 0.721], ["Ga", 0.2151, 0.0276, 0.777], ["O", 0.382, 0.0804, 0.3954], ["O", 0.1412, 0.6212, 0.3864], ["O", 0.4872, 0.9555, 0.2264], ["O", 0.7179, 0.5171, 0.6061], ["O", 0.64, 0.1567, 0.5336], ["Ga", 0.2635, 0.428, 0.6779], ["O", 0.2341, 0.8297, 0.5176], ["O", 0.8729, 0.3436, 0.5931], ["Si", 0.7016, 0.719, 0.3856], ["O", 0.8695, 0.3263, 0.485], ["O", 0.4264, 0.4157, 0.5418], ["Ga", 0.1425, 0.7753, 0.8077], ["Ga", 0.5132, 0.0239, 0.3758], ["Ga", 0.7812, 0.56, 0.4486], ["O", 0.659, 0.1897, 0.4242], ["Ga", 0.1746, 0.2677, 0.8007], ["Ga", 0.5303, 0.8055, 0.461], ["O", 0.9883, 0.9839, 0.3367], ["H", 0.2551, 0.0831, 0.2318], ["H", 0.5819, 0.4948, 0.2121], ["H", 0.4944, 0.2811, 0.2725], ["H", 0.8754, 0.8761, 0.2159], ["H", 0.431, 0.7505, 0.8669], ["H", 0.9917, 0.8721, 0.8366], ["H", 0.5891, 0.9391, 0.8829], ["H", 0.4804, 0.968, 0.9143]]}, "definitions": "The barrier for holes is the channel's valence edge less the insulator's, and that for electrons is the insulator's conduction edge less the channel's. By our own rule, the glass's valence edge passes over one filled level for every 20 anions, which in oxides usually puts it 0.2 to 0.7 eV under the highest, and with nitrogen can put it further. Its conduction edge passes over up to as many empty levels that are spread over fewer than ten atoms.", "run_times": ["r²SCAN and HSE06 on the channel in our DFT code, 2 runs (3 to 12 atoms): 8 to 30 s each on 16 vCPUs (AMD EPYC, Intel Xeon).", "melt, quench and vibrations of the glass with PET-MAD, 6 runs (125 atoms): 2,671 to 3,158 s each on 4 vCPUs (AMD EPYC).", "r²SCAN relaxation of the glass in our DFT code, 6 runs (125 atoms): 157 to 601 s each on 16 vCPUs (AMD EPYC, Intel Xeon).", "levels of the glass in our DFT code, once with HSE06 and twice with dielectric-dependent PBE0, 6 runs (125 atoms): 372 to 672 s each on 16 vCPUs (AMD EPYC).", "melt and quench of the film with PET-MAD, 16 runs (147 atoms): 2,360 to 4,564 s each on 4 vCPUs (AMD EPYC).", "relaxation of the sheet on the film with PET-MAD and D3, 16 runs (183 atoms): 611 to 953 s each on 4 vCPUs (AMD EPYC).", "r²SCAN+rVV10 relaxation of the stack in our DFT code, 16 runs (183 atoms): 59 to 314 s each on 16 vCPUs (AMD EPYC)."]}